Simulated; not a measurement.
{"formula": "CoNi4", "space_group": "R-3m", "property": "surface energy and work function", "of": {"face": "(0 0 0 1)", "termination": "Ni, with Ni at 2.03 Å and Co at 4.05 Å beneath it as cut"}, "method": {"name": "r²SCAN on a slab", "program": "dft", "known_error": "In our r²SCAN tests on four faces of Fe and Ni, work functions were 0.25 to 1.0 eV too low, and Fe's mean surface energy matched measurement; other magnets' are untested."}, "notes": ["The slab was started in the crystal's magnetic order, and no other was tried at the face.", "The surface stress is rough: in our test on one face of a metal, it went from 0.8 to 1.9 N/m with the mesh and the thickness.", "The moments are sizes, for each element's outermost atoms, however deep those lie. Each is within a sphere whose radius is about 0.4 of its atom's shortest bond, so a change in that bond at the face changes the value by that alone.", "The cut breaks 57.4 Ni–Ni (2.46 Å) bonds per nm², for the two new faces together.", "The slab is bare and stoichiometric. A learned potential (PET-OMat) chose its cut and starting positions, from which r²SCAN relaxed it. A reconstruction may have been missed, and no other thickness was tried.", "The remaining notes are on the crystal's structure and ground state.", "r²SCAN puts the magnetic metals Cr, Fe and Co too low in energy beside many of their compounds, so one that has been made can seem unstable, most of all where that element is among its competing phases.", "r²SCAN can give a metal moments that are too large, or that the real one lacks, and can choose the wrong order."], "structure": {"cell": {"a": 2.456, "c": 30.306}, "sites": [["Co", "3a", 0, 0, 0], ["Ni", "6c", 0, 0, 0.1998], ["Ni", "6c", 0, 0, 0.4]], "relaxed_in": "r²SCAN", "starting_structure": "a calculated one from the Alexandria database", "slab": {"atoms": 10, "thickness_A": 20.2, "surface_cell": {"a": 2.46, "b": 2.46, "gamma": 120.0}}}, "values": {"surface_energy_J_per_m2": 2.17, "work_function_eV": 4.93, "tensile_surface_stress_averaged_over_directions_N_per_m": 2.3, "outer_atoms_move_out_from_slab_middle_A": {"Ni": -0.02}, "moment_within_spheres_of_topmost_atoms_μB": {"Ni": 0.85, "Co": 1.97}, "their_moment_within_spheres_in_the_crystal_μB": {"Ni": 0.8, "Co": 1.99}}, "ground_state": {"method": "r²SCAN", "program": "dft", "energy_above_hull_meV_per_atom": 14, "magnetic_order": "ferromagnetic"}, "run_times": {"this_property": ["The learned potential PET-OMat, first guess at the structure, which DFT may not use (5 atoms): 13 s on 4 vCPUs (AMD EPYC).", "The learned potential PET-OMat, screening and relaxations of candidate slabs, 3 runs (at most 96 atoms): from 25 s (1 face) to 1.7 min (14 faces) on 16 vCPUs, summing to 2.6 min.", "r²SCAN relaxation in a fixed cell, 4 runs (spin-polarised, cell with vacuum): from 9 s (10 atoms, 225 k-points, 3 steps) to 2.8 min (50 atoms, 30 k-points, 4 steps) on 16 vCPUs (AMD EPYC), summing to 4.9 min.", "r²SCAN single point, 8 runs (spin-polarised): from 18 s (10 atoms, 484 k-points, cell with vacuum) to 2.5 min (50 atoms, 66 k-points, cell with vacuum) on 16 vCPUs (AMD EPYC), summing to 11 min.", "Together these used 4.9 vCPU-hours.", "These runs were for 4 cuts of its faces together."]}}